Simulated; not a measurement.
{"formula": "Mn2Co4Ga2C", "space_group": "I4/mmm", "property": "magnetocrystalline anisotropy and orbital moments", "method": {"name": "r²SCAN with spin–orbit coupling, in the projected form, by second variation, summed by tetrahedra, without the spins' canting", "program": "dft", "known_error": "On 20 ferromagnetic metals in our tests, given their measured structures and orders, it had the measured easy direction for 16 and the anisotropy constant within a factor of two for 10, but another order can reverse its sign. r²SCAN has no unique form for spins that can tilt. On 60 random magnets with small cells, in the DFT code but with smearing, older PAW data and coarser k-meshes, the spin–orbit part in its multicollinear form, which we trust less, differed from the projected form's by a median of 21%, and had the other sign for 6."}, "notes": ["The anisotropy is for 0 K, and includes the dipolar energy. We haven't tested the orbital moments against measurements.", "The remaining notes are on the crystal's structure and ground state.", "r²SCAN puts the magnetic metals Cr, Fe and Co too low in energy beside many of their compounds, so one that has been made can seem unstable, most of all where that element is among its competing phases.", "r²SCAN can give a metal moments that are too large, or that the real one lacks, and can choose the wrong order."], "values": {"anisotropy_constant_MJ_per_m3": -0.056, "anisotropy_energy_meV_per_magnetic_atom": -0.0059, "easy_plane_at_right_angles_to": "c", "direction_is_clear_of_the_k_point_error": true, "field_that_turns_it_out_of_the_plane_T": 0.12, "spin_magnetisation_T": 1.15, "orbital_moments_μB": {"spins along c": {"Mn": 0.018, "Co": 0.022, "C": -0.003}, "spins along a": {"Mn": 0.015, "Co": 0.041, "C": 0.0}}}, "structure": {"cell": {"a": 5.575, "c": 6.509}, "sites": [["Mn", "4e", 0, 0, 0.2889], ["Co", "8h", 0.2439, 0.2439, 0], ["Ga", "4d", 0, 0.5, 0.25], ["C", "2a", 0, 0, 0]], "relaxed_in": "r²SCAN", "starting_structure": "a calculated one from the Alexandria database"}, "ground_state": {"method": "r²SCAN", "program": "dft", "energy_above_hull_meV_per_atom": 37, "magnetic_order": "ferromagnetic"}, "notes_on_the_results": {"notes": ["Spin–orbit coupling is added to the collinear state by second variation. In r²SCAN the spin moments within atomic spheres are Mn 2.64, Co 1.15, Ga −0.08, C −0.22 μB. The magnetic atoms are taken to be those of Mn and Co.", "The spins lie in the plane at right angles to c. Along c they cost 0.0059 meV per magnetic atom more, so K = −0.056 MJ/m³, to within about 0.008 from the k-points and how they are summed.", "In meV per magnetic atom, the energy along a less that along c is made of −0.0161 from spin–orbit coupling in second variation with smearing, −0.0003 from removing the smearing and +0.0105 from the dipolar fields between the atoms (without a sample's shape). Half the change in each element's spin–orbit energy is Mn −0.0404, Co +0.0303, Ga −0.0053, C −0.0004. That splits what two elements cause together equally between them, and would add up to the first part if second order were exact.", "Orbital moments are means over a site's atoms, projected on orthogonalised (Löwdin) atomic orbitals, in second variation, and positive where parallel to the atom's spin.", "As a magnet it has no easy axis, and so no magnetic hardness.", "The dipolar part is summed over the spin density of the run without spin–orbit coupling. It leaves out each atom's field on itself, taking an atom to be all the points that lie nearest to it. With touching spheres as the atoms, it would be +0.0069 meV per magnetic atom, in place of +0.0105.", "In its projected form, r²SCAN sees the spin density only along the direction that is being tested, so a tilt of the spins away from that direction has no exchange field. Symmetry lets the spins cant when they lie along some of these directions. The projected form leaves out the energy of that canting, which can exceed the whole anisotropy, and reverse its sign.", "The finest k-mesh has 3,456 points. The directions' energies are summed on it by tetrahedra, which have no smearing but converge more slowly with the k-mesh. The density, the spin and orbital moments and the elements' shares have a Gaussian smearing of 0.1 eV. The PAW data and the cutoff, of 561 eV, are the defaults of the DFT code."]}, "run_times": {"this_property": ["r²SCAN single point (9 atoms, 432 k-points, spin-polarised): 18 s on 4 vCPUs (Intel Xeon).", "NumPy and SciPy, dipolar sum over the spin density: 4 s on 4 vCPUs (Intel Xeon).", "r²SCAN single point with force-theorem magnetic anisotropy, continued from the converged state (9 atoms, 432 k-points, 3,456-point k-mesh for the non-self-consistent bands, spin-polarised): 2.7 min on 4 vCPUs (Intel Xeon).", "Together these used 12 vCPU-minutes."]}}